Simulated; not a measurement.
{"formula": "Cu2HgGeS4", "space_group": "Pmn2_1", "property": "point defect", "of": {"defect": "La on Hg's site"}, "method": {"name": "r²SCAN supercell at one k-point, searched from several starting structures in PBEsol, corrected for its size, and set against HSE06's band edges", "program": "VASP 6.6.1, with our DFT code for the band edges and the permittivity, and pydefect 0.10.1 for the correction", "known_error": "Twenty donors' levels were 0.15 eV from measured ones on average, but the seven deeper than 0.1 eV were 0.4 off and the worst 1.4; formation energies were 0.5 eV off for Schottky and Frenkel pairs, nearly all in halides, and a like calculation of neutral oxygen vacancies was 0.8 eV off."}, "notes": ["Only the nearest neighbours are listed, so longer bonds may be left out.", "The remaining notes are on the crystal's structure and ground state.", "r²SCAN puts Cu's and Ag's filled d levels too high, so such a compound's gap is typically 0.6 to 1.1 eV too narrow, and can close."], "caution": "Some of these results are doubtful; see the notes after them.", "values": {"host_band_gap_eV": 1.19, "stable_charges": [1, 0], "transition_levels": [{"charges": "+1/0", "above_valence_band_eV": 1.18, "below_conduction_band_eV": 0.01, "kind": "shallow donor"}], "formation_energy_with_fermi_level_at_valence_band_top_eV": {"+1": 0.78, "0": 1.96, "-1": 3.77}, "formation_energy_with_fermi_level_in_mid_gap_eV": 1.37, "growth_for_these_energies": {"favours_the_defect": "most", "chemical_potentials_from_elements_at_0_K_eV": {"La": -5.87, "Hg": 0.0}, "in_equilibrium_with": ["elemental Hg", "solid GeS₂ from the Materials Project", "solid HgS from the Materials Project", "solid Cu₅Ge₂S₇ (structure by analogy)", "solid La₃CuGeS₇ from the Materials Project"]}}, "structure": {"cell": {"a": 7.704, "b": 6.544, "c": 6.316}, "sites": [["Cu", "4b", 0.2495, 0.1698, 0], ["Hg", "2a", 0, 0.3448, 0.4947], ["Ge", "2a", 0, 0.6776, 0.0033], ["S", "2a", 0, 0.3432, 0.091], ["S", "2a", 0, 0.7088, 0.6479], ["S", "4b", 0.2297, 0.8446, 0.1382]], "relaxed_in": "r²SCAN", "starting_structure": "a calculated one from the Materials Project"}, "ground_state": {"method": "r²SCAN", "program": "our DFT code", "energy_above_hull_meV_per_atom": 1, "magnetic_order": "none"}, "notes_on_the_results": {"notes": ["Charges from +1 to −1 were calculated, in a supercell of 64 atoms whose images lie 11.9 Å apart. There, at one mean-value k-point, away from Γ, VASP relaxed eleven defect structures with PBEsol, and then, with r²SCAN, the best at each charge that the defect held. A relaxation stops, often at its first step in the second functional, once it is predicted to gain under 4 meV more in the first or 8 meV in the second, and that gain is counted. One that runs out of steps may have up to 50 meV left. The size correction (after Kumagai and Oba) uses a static permittivity of 11.6 to 15.2 by axis, from our DFT code's perturbation theory with r²SCAN. That functional gives this crystal a direct gap of only 0.36 eV, so the permittivity is a rough one, from a coarse k-mesh that avoids the points of high symmetry.", "Aligned by the mean electrostatic potential, HSE06's valence-band top lies 0.65 eV below r²SCAN's, and its conduction-band bottom 0.16 eV above r²SCAN's, whose gap is 0.38 eV with the supercell's settings. These values leave out spin–orbit coupling, which narrows the ground state's gap by 0.02 eV. Unless it is said below, a deep level stays put while those edges move, so its depth changes by that edge's shift.", "The level (+1/0) is shallow: no deeper state of its electron was found by a search that began in PBEsol, and a hydrogen-like model with a calculated band mass of 0.13 free-electron masses binds it by roughly 0.01 eV. No negative state was found to be stable in the gap (though the crossing (+1/−1) lies only 0.31 eV inside the conduction band).", "At a charge of +1, it has 4 S at 2.74 to 2.84 Å, where Hg had 4 S at 2.55 to 2.59 Å, and lies 0.5 Å off the site.", "At a charge of −1 it or the atoms near it can rearrange, but the best such structure that was found misses being stable by 0.63 eV where it comes nearest: it has 4 S at 2.72 to 2.81 Å and 2 Cu at 3.21 Å, where Hg had 4 S at 2.55 to 2.59 Å, and lies 1.1 Å off the site, and one S atom has moved 1.1 Å towards the defect's site.", "These energies put the crystal 1 meV per atom above its competing phases of other formulas, which is within the functional's error, so it is taken as level with them, which narrows the chemical potentials' range or fixes them.", "Where La has a partly filled d or f shell, its levels are less sure, since r²SCAN misplaces such a shell. At a charge of −1 the extra electrons spread widely from each of the search's usual starting structures that settled in PBEsol, whose conduction band lies too low. So four distorted starting structures were relaxed again at a k-point where that band lies 0.40 eV higher. The lowest structure that kept those electrons localised was relaxed in r²SCAN at the usual k-point, and kept them there too.", "Another form of this crystal is 2 meV per atom lower, so this one may be unstable to a distortion that this supercell can't hold."]}, "run_times": {"this_property": ["Our DFT code, r²SCAN single point (16 atoms, 36 k-points): 14 s on 4 vCPUs (AMD EPYC).", "Our DFT code, HSE06 single point with band energies (16 atoms, 54 k-points, bands at 1 k-point): 3.7 min on 16 vCPUs (AMD EPYC).", "Our DFT code, r²SCAN single point with band energies (16 atoms, 64 k-points, bands at 4 k-points): 24 s on 4 vCPUs (AMD EPYC).", "Our DFT code, r²SCAN DFPT permittivity and Born charges with their ground state (16 atoms, 36 k-points): 5.1 min on 16 vCPUs (AMD EPYC).", "Our DFT code, r²SCAN DFPT Γ-point phonons with their ground state (16 atoms, 36 k-points): 39 min on 16 vCPUs (AMD EPYC).", "pydefect, finite-size charge corrections, 11 runs: 2 to 3 s each on 4 vCPUs, summing to 23 s.", "Its runs, timed or not, include those on the perfect crystal, and any on an element, but not those behind its hull of competing phases."]}}